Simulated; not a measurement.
{"step": "Si–H → bare Si + H on a nearby anion, in a cell of charge +1", "site": "a dangling bond on Si, backed by one Ge, one O and one Si", "place": "0.6 Å into the Si₀.₇₅Ge₀.₂₅ from interface 1, the upper (001) face of Si₀.₇₅Ge₀.₂₅ under SiO₂", "stack": "HfO₂/SiO₂ on Si₀.₇₅Ge₀.₂₅(001)", "series": ["H that leaves one passivated site, to end on a nearby anion (at H102, a dangling bond on Si, backed by one Ge, one O and one Si) in a stack of HfO₂/SiO₂ on Si₀.₇₅Ge₀.₂₅(001), by the charge", "the step X–H → bare X + H on a nearby anion, in a cell of charge +1 (X is the site's own atom), at the dangling bonds in a stack of HfO₂/SiO₂ on Si₀.₇₅Ge₀.₂₅(001)"], "model": "The clean cell has 289 atoms and is 10.9 × 10.9 Å in the plane. It repeats 16 Å of Si₀.₇₅Ge₀.₂₅, 6 Å of amorphous SiO₂, 10 Å of amorphous HfO₂ and 6 Å of amorphous SiO₂, with no vacuum. The cell is a periodic stack of 16 Å of Si₀.₇₅Ge₀.₂₅(001), at Si's r²SCAN lattice in the plane, and 10 Å of amorphous HfO₂, of about 9.5 g/cm³, with 6 Å of amorphous SiO₂ between them on each side. The alloy is ordered, and its outermost plane on each face is all Si. The channel's two faces have 24 Si–O and 4 Si–H bonds, and 2 Si–Si between their own atoms. The film has just enough oxygen to close every shell. The learned potentials NEP89 and PET-MAD melted the film and cooled it over about 160 ps, with restraints that kept the faces' chosen bonds, the layers and a small dipole, and kept it from crystallising. It was chosen from several such quenches for a clean gap and a weak field in the channel, in r²SCAN, as HfO₂/SiO₂ on Si(001), whose elements were then changed. r²SCAN made and undid 12 defects in it, to let it settle, and relaxed its atoms and its period. A real interface has many local structures, and this is only one model.", "method": "Plane-wave PAW DFT in our DFT code, with waves that fade out about a cutoff of 510 eV and end at 561, the one k-point (¼, ¼, ¼) and 0.01 eV of Gaussian smearing. A model of springs sketched routes for this step, with its possible partners and the sides from which they meet. A learned potential followed those, and proposed 4 routes. The meta-GGA r²SCAN took a single point at each one's top, and relaxed the ends of the lowest 2, with all atoms free in a fixed lattice. It ran a climbing-image nudged elastic band of five inner images on 2 of them, and the one with about the lowest top is given, with a preference for the named bonds and for low ends. The screened hybrid HSE06 then relaxed that route's ends and band again. The values in the double range-separated hybrid HISS are single points on HSE06's structures. A charge's periodic images are removed by this study's own solution of Komsa and Pasquarello's model for layered dielectrics. A band edge is the bulk's in the same functional, lined up by the potential in its layer. Every functional's start, top and end were solved with a search for lower electronic states. This is one step at one site of one model, and another mechanism can be lower. The energies have no vibrations, tunnelling or temperature.", "known_errors": "Against 10 measured activation energies of H₂'s reaction with dangling bonds and of the H's loss, with zero-point terms, HSE06 was 0.35 eV off on average (16% of their size). That missed our marks, but beat predicting no change between like cases. The others' mean misses were: HISS 0.36 eV (17%), r²SCAN 0.39 eV (18%). At the Si and Ge of a channel, its barriers counted from H₂ in the gas were on average 0.33 eV too low (21%), and its energies to free an H atom 0.48 eV too high (18%). Some of the measured barriers count from H₂ dissolved in the oxide, which could move that first error by 0.1 eV (6%) either way. Those are all in Si, SiGe, SiC or SiO₂, and no other material's, passivant's or step's energy was checked. This stack's HSE06 barrier for holes from amorphous HfO₂ into amorphous SiO₂, as a mean over its interfaces, is 0.54 eV (53%) under the median of 2 laboratories' measurements. In 162 cases drawn at random, a wider search from another seed found a top over 0.1 eV lower in r²SCAN for 11, by up to 1.05 eV (65% of its barrier). In 124 cases, VASP's r²SCAN barrier on the same structures differed by 0.01 eV on average (0.9%).", "notes": ["In r²SCAN the end lies under 0.03 eV below the top, and so is hardly a minimum.", "In HSE06, HISS and r²SCAN the start has a hole in the stack's own bands, or on atoms further from the site. Its energy then may depend on this thin cell, so no barrier or reaction energy uses it."], "conventions": "The reaction energy is the end's less the start's. Each is this route's own local minimum, with the reactants or the products side by side, and their lowest form can lie well under it. Atoms keep their numbers in the clean stack, but for added ones and the site's own H, which follow those, and z runs across the layers. Each near atom is given in one periodic image, so a bond may cross the cell's edge. An IAO charge is an atom's charge in our DFT code's intrinsic atomic orbitals. This thin cell's gap is wider than the bulk's, so it can hold a carrier on atoms that it would leave in a thick layer.", "bonds_in_HSE06": {"broken": ["Si91–H290"], "formed": ["O129–H290"]}, "reverse_barrier_eV": {"HSE06": 0.04, "HISS": 0.15, "r²SCAN": 0.0}, "eV over the neutral passivated site alone and a hole at the valence edge of Si₀.₇₅Ge₀.₂₅": {"top": {"HSE06": 2.28, "HISS": 2.38, "r²SCAN": 2.47}, "end": {"HSE06": 2.23, "HISS": 2.23, "r²SCAN": 2.47}}, "paths": {"HSE06": {"distance_along_it_angstrom": [0.0, 0.27, 0.67, 0.96, 1.26, 1.6, 1.83], "uncorrected_energy_eV": [0.0, 0.01, 0.13, 0.38, 0.92, 2.07, 2.0], "lengths_angstrom": {"Si91–H290": [1.47, 1.47, 1.46, 1.46, 1.53, 1.87, 2.1], "O129–H290": [2.44, 2.39, 2.14, 1.9, 1.58, 1.16, 1.03]}}, "r²SCAN": {"distance_along_it_angstrom": [0.0, 0.3, 0.68, 1.01, 1.33, 1.68, 1.72], "uncorrected_energy_eV": [0.0, 0.02, 0.15, 0.48, 1.25, 2.22, 2.22], "lengths_angstrom": {"Si91–H290": [1.48, 1.47, 1.46, 1.47, 1.61, 1.99, 2.03], "O129–H290": [2.45, 2.38, 2.13, 1.85, 1.47, 1.08, 1.06]}}}, "hydrogen's_vibrations_in_r²SCAN": {"moving_atoms_with_all_others_held": ["H290"], "harmonic_modes_per_cm": {"start": [677, 792, 2207], "top": [777, 1128, 1309], "end": [753, 1261, 1863]}, "note": "The top's unstable mode needs atoms that are held here, so it isn't among these, and the top's zero-point term keeps a mode too many.", "zero_point_energy_to_add_eV": {"barrier": {"H": -0.029, "D": -0.02}, "reverse_barrier": {"H": -0.041, "D": -0.029}, "reaction_energy": {"H": 0.012, "D": 0.009}}}, "electrons_in_HSE06": {"gap of Si₀.₇₅Ge₀.₂₅, eV": 0.91, "start": {"iao_charges": {"H290": -0.1, "Si91": 0.7, "O129": -0.93}, "hirshfeld_spins": {"Si27": 0.02, "Ge17": 0.02, "Ge23": 0.02, "Si29": 0.02}}, "top": {"iao_charges": {"H290": 0.23, "Si91": 0.51, "O129": -0.79}, "hirshfeld_spins": {"Si91": 0.26, "H290": 0.1, "O129": 0.09, "Si88": 0.09}, "localised orbitals over the valence edge of Si₀.₇₅Ge₀.₂₅": [{"eV": -0.01, "spin": "down", "filling": 0.0, "largest_shares": {"Si91": 0.19, "H290": 0.17, "Si88": 0.09, "O129": 0.06}}]}, "end": {"iao_charges": {"H290": 0.33, "Si91": 0.5, "O129": -0.76}, "hirshfeld_spins": {"Si91": 0.41, "H290": 0.1, "Si88": 0.08, "O129": 0.07}, "localised orbitals over the valence edge of Si₀.₇₅Ge₀.₂₅": [{"eV": 0.6, "spin": "down", "filling": 0.0, "largest_shares": {"Si91": 0.29, "H290": 0.18, "Si88": 0.08, "Ge81": 0.05}}]}}, "ends_in_HSE06": {"start": [{"atom": "H290", "bonds_angstrom": {"Si91": 1.474}}, {"atom": "Si91", "bonds_angstrom": {"H290": 1.474, "O97": 1.656, "Si88": 2.324, "Ge81": 2.341}, "bond_angles_degrees": [107.2, 107.4, 107.5, 110.1, 112.1, 112.6]}, {"atom": "O129", "bonds_angstrom": {"Si175": 1.618, "Si217": 1.631}, "bond_angles_degrees": [147.7]}], "end": [{"atom": "H290", "bonds_angstrom": {"O129": 1.032}}, {"atom": "Si91", "bonds_angstrom": {"O97": 1.652, "Si88": 2.319, "Ge81": 2.336}, "bond_angles_degrees": [109.4, 109.8, 115.2]}, {"atom": "O129", "bonds_angstrom": {"H290": 1.032, "Si175": 1.751, "Si217": 1.759}, "bond_angles_degrees": [107.5, 108.0, 142.6]}]}, "near_atoms_in_HSE06_angstrom": {"start": {"H290": [0.95, -0.05, -0.62], "O129": [-0.68, 0.04, 1.2], "Si91": [0.19, -0.66, -1.73], "Si217": [-0.22, -1.38, 1.85], "Si175": [-0.93, 1.63, 1.41], "O97": [-0.91, -1.77, -1.2], "O272": [1.23, -1.88, 1.27], "O107": [-1.82, 2.2, 0.16], "O205": [0.5, 2.38, 1.4], "O237": [-1.5, -2.39, 1.66], "Si88": [-0.98, 0.98, -2.89], "Si96": [-2.46, 1.96, -1.33], "O221": [-0.01, -1.15, 3.42], "O242": [-1.7, 1.88, 2.83], "O103": [2.64, 2.78, -0.15], "Ge81": [1.73, -1.79, -3.09], "Si275": [1.45, 3.49, 0.72], "Si119": [2.75, -2.49, 1.16], "Si94": [-2.01, -2.91, -1.64], "O101": [3.22, -2.57, -0.39], "Si90": [2.8, -3.36, -1.73], "Ge80": [-2.39, -0.39, -4.26], "Ge73": [0.34, -3.21, -4.41]}, "top, those over 0.1 Å from the start": {"H290": [0.0, 0.0, 0.0], "O129": [-0.46, 0.06, 1.07], "Si91": [0.07, -0.68, -1.74], "O97": [-1.04, -1.81, -1.28], "O242": [-1.66, 1.77, 2.81], "Si94": [-2.12, -2.99, -1.69]}, "end, those over 0.1 Å from the start": {"H290": [-0.05, 0.02, 0.15], "O129": [-0.47, 0.06, 1.09], "Si91": [0.09, -0.7, -1.81], "Si217": [-0.16, -1.48, 1.88], "Si175": [-0.91, 1.73, 1.4], "O97": [-1.0, -1.81, -1.27], "O242": [-1.67, 1.78, 2.82], "Si94": [-2.1, -2.97, -1.69]}}, "other_routes_in_r²SCAN": ["Its top lies 0.13 eV over the given one's."], "run_times": ["r²SCAN relaxation in our DFT code (289 atoms): 197 s on 16 vCPUs (AMD EPYC).", "r²SCAN single point with a search for lower states in our DFT code, 4 runs (289 atoms): 228 to 379 s each on 32 vCPUs (AMD EPYC, Intel Xeon).", "sketches of the reaction's routes from a model of springs: 5 s on 2 vCPUs (AMD EPYC).", "searches for saddles and their ends with a learned potential, and not DFT (289 atoms): 20 s on one shared H100.", "r²SCAN single point in our DFT code, 4 runs (289 atoms): 138 to 524 s each on 32 vCPUs (AMD EPYC, AMD EPYC 9755, Intel Xeon).", "r²SCAN relaxation of a reaction's end in our DFT code, 4 runs (289 atoms): 215 to 388 s each on 32 vCPUs (AMD EPYC, AMD EPYC 9755, Intel Xeon).", "r²SCAN elastic band in our DFT code, 2 runs (289 atoms): 3,189 to 6,202 s each on 32 vCPUs (AMD EPYC, Intel Xeon).", "HSE06 relaxation in our DFT code (289 atoms): 642 s on 32 vCPUs (AMD EPYC).", "HSE06 single point with a search for lower states in our DFT code (289 atoms): 87 s on one H200.", "HSE06 relaxation of a reaction's end in our DFT code, 2 runs (289 atoms): 634 to 845 s each on 32 vCPUs (AMD EPYC).", "HSE06 elastic band in our DFT code (289 atoms): 505 s on one H100.", "HSE06 single point with a search for lower states in our DFT code, 3 runs (289 atoms): 72 to 185 s each on one H100.", "HISS single point with a search for lower states in our DFT code, 4 runs (289 atoms): 86 to 169 s each on one H100.", "r²SCAN displacements of hydrogen in our DFT code, 3 runs (289 atoms): 401 to 622 s each on 32 vCPUs (AMD EPYC, Intel Xeon)."]}